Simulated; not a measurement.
{"formula": "Li3CuAl2O6", "space_group": "C2/m", "property": "magnetic ordering temperature, exchange couplings and magnons", "method": {"name": "r²SCAN fit to collinear orders' energies, with a classical Monte Carlo", "program": "The DFT code and UppASD 6.0.2", "known_error": "Our tests had too few crystals with such spins to give its error."}, "notes": ["The couplings are from the energies of collinear orders, with the relaxed crystal held. 10 runs were made, in cells of up to 24 atoms. The k-meshes have 48 to 50 points.", "They are fitted to E = −Σ J e·e over pairs of unit vectors, so a positive J favours parallel spins. There are 5 couplings, out to 6.4 Å, which take in those of longer bonds. They have as many terms as there are energies, so nothing tests the fit.", "The magnons are from linear spin-wave theory without anisotropy.", "This fit gave KCuF₃ five times its measured temperature, so with spins on Cu its temperatures may be far too high.", "The Curie–Weiss temperature is much rougher than an ordering temperature, and can have the wrong sign where couplings compete.", "A coupling's neighbours are the number of such pairs that an atom of its first site has, on average.", "With the same couplings, quantum spins S would have mean-field and Curie–Weiss temperatures (S + 1)/S times as large as these classical ones.", "The remaining notes are on the crystal's structure and ground state.", "r²SCAN can choose the wrong magnetic order, or give one to a crystal that really has none."], "caution": "The crystal's structure or ground state is in some doubt; see the notes after the results.", "values": {"neel_temperature_K": 26, "mean_field_temperature_K": 35, "curie_weiss_temperature_K": 17, "model_keeps_the_order": true, "magnon_bandwidth_meV": 12, "fastest_magnon_speed_km_per_s": 2.6, "slowest_magnon_speed_km_per_s": 1.3, "mean_spins_with_what_they_induce_μB": {"Cu": 2.0}, "chief_couplings": [{"pair": "Cu–Cu", "distance_Å": 4.89, "neighbours": 2, "spins": "parallel", "J_meV": 1.15}, {"pair": "Cu–Cu", "distance_Å": 4.89, "neighbours": 4, "spins": "parallel", "J_meV": 1.11}, {"pair": "Cu–Cu", "distance_Å": 5.01, "neighbours": 2, "spins": "opposed", "J_meV": 0.24}, {"pair": "Cu–Cu", "distance_Å": 5.75, "neighbours": 2, "spins": "opposed", "J_meV": -1.0}, {"pair": "Cu–Cu", "distance_Å": 6.41, "neighbours": 4, "spins": "opposed", "J_meV": -0.2}]}, "structure": {"cell": {"a": 4.894, "b": 8.477, "c": 5.012, "beta": 109.03}, "sites": [["Li", "2a", 0, 0, 0], ["Li", "4g", 0, 0.3375, 0], ["Cu", "2d", 0, 0.5, 0.5], ["Al", "4h", 0, 0.1669, 0.5], ["O", "4i", 0.2283, 0, 0.7202], ["O", "8j", 0.2459, 0.3276, 0.7192]], "relaxed_in": "r²SCAN", "starting_structure": "a calculated one, made by putting other elements into a structure from the Materials Project or the Crystallography Open Database and relaxing it with the learned potential PET-OMat"}, "ground_state": {"method": "r²SCAN", "program": "dft", "energy_above_hull_meV_per_atom": 11, "magnetic_order": "antiferromagnetic"}, "notes_on_the_results": {"notes": ["All of one atom's couplings add up to: Cu +9.07 meV. In such a sum each counts as positive where it favours this order. In the model, parallel spins lie 2.3 meV per spin above this order, with the structure held.", "In the model this order is stable against every small turn, so no spiral, canting or other order lies lower.", "The remaining notes are on the crystal's structure and ground state.", "Without a U, the gap in r²SCAN of a compound with moments on an open d shell can be several times too narrow."]}, "run_times": {"this_property": ["r²SCAN single point, 6 runs (24 atoms, spin-polarised): from 13 s to 21 s (both of those: 48 k-points) on 4 vCPUs (Intel Xeon), summing to 1.7 min.", "r²SCAN single point, 4 runs (24 atoms, 48 k-points, spin-polarised): 6 to 11 s each on 16 vCPUs (Intel Xeon), summing to 35 s.", "UppASD, classical Heisenberg Monte Carlo temperature scan with the model's ground state and spin waves (2 spins and 14 couplings per cell, supercells of some thousands of spins): 18 s on 16 vCPUs (AMD EPYC).", "Together these used 21 vCPU-minutes."]}}